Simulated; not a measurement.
{"material": "BiGaO₃/KTaO₃ on BiGaO₃(001)", "family": "junctions of perovskite oxides", "design": {"substrate": "BiGaO3", "face": "001", "first": "BiGaO3", "second": "KTaO3"}, "junction": "BiGaO₃/KTaO₃ on BiGaO₃(001)", "structure": "perovskite", "substrate": "BiGaO₃", "face": "(001)", "method": {"program": "dft", "version": "0.2.0 for most permittivities and relaxations of superlattices", "settings": "PAW at 520 eV. Each layer is relaxed in r²SCAN as a strained bulk crystal. Its band edges are those of a dielectric-dependent hybrid, which is PBE0 with its share of exact exchange set once to the inverse of the layer's electronic permittivity in r²SCAN. r²SCAN adds the shifts from a finer k-mesh and from spin–orbit coupling. The potentials at the atoms of an r²SCAN superlattice line up the two layers, whose middles are held while the interfaces relax, and the barriers are the mean of its two interfaces'."}, "check_against_measurements": {"summary": "The barrier for holes was compared with five measured junctions (Schafranek et al., 2011; Treske et al., 2015; Baniecki et al., 2017; Kim et al., 2019; Hoffmann et al., 2026), which are too few for a verdict. Two of the five are photoemission values that their authors think 0.3 and 0.4 eV too small, and two more junctions were left out since laboratories disagree. Its mean error was 0.58 eV in a value, more than the measured values' mean size of 0.34 eV, and 0.43 eV in a change between two junctions, which beats predicting no change (0.73 eV) only through one of the five. Two barriers calculated as 1.1 eV were measured as 0.16 and 0.30 eV, and one calculated as −0.54 eV as 0.15 eV. HSE06, which hadn't been chosen beforehand, did better on the same five, with 0.37 eV in a value and 0.16 eV in a change. The barrier for electrons did worse than predicting no change, with a mean error of 1.2 eV on six junctions, whose values were derived from valence offsets and gaps, or from tunnelling fits that their authors call underestimates (Kim et al., 2017 and 2019; Cho et al., 2021). Alloys and the gaps are unchecked.", "properties": {"barrier for holes": {"bar": "missed, with too few cases, an error in a change of 0.43 eV, against a bar of 0.35 and 0.73 for predicting no change, and an error in a value of 0.58 eV, against a bar of 0.17", "least_change_taken_as_resolved": "0.75 eV"}}, "failed": {"barrier for electrons": "an error in a change of 0.83 eV, against a bar of 0.13 and 0.27 for predicting no change"}}, "warnings": "An alloy is one small ordered cell, the interfaces are undoped, and the atoms don't vibrate. Whether a layer could be grown, or would relax its strain, separate or take another structure, is untested. Each bulk layer keeps a centre of inversion, so a ferroelectric is calculated unpolarised. The superlattice's free planes can polarise. In five junctions with a titanate, barring their moves in the plane changed the r²SCAN line-up by up to 0.05 eV. Relaxed in the DFT code's r²SCAN, eleven alloys' lattice constants lay from 0.1% below to 0.8% above the interpolated ones, so an alloy's strains can be out by that much. Two B cations in equal amounts are in rock-salt order, whose gap may be far from a random alloy's. The layers share an AO plane at one interface and a BO₂ plane at the other, and the barriers are the mean of the two. Those planes leave no charge even where the cations' valences differ, so any electron gas is left out.", "definitions": "The barrier for electrons is the second layer's conduction edge less the first's, and that for holes is the first's valence edge less the second's. Of the four methods, the last is the result, and the only one that the check against measurements speaks of. The substrate only sets the lattice in the plane. Strain is positive under tension, against a lattice that in an alloy is interpolated linearly between calculated ones.", "barriers_from_the_first_layer_into_the_second_eV": {"r²SCAN": {"electrons": -1.239, "holes": 0.654}, "HSE06": {"electrons": -1.062, "holes": 0.828}, "dielectric-dependent hybrid": {"electrons": -0.963, "holes": 1.013}, "that hybrid with spin–orbit coupling": {"electrons": -0.403, "holes": 0.981}}, "calculated_alignment": "staggered (type II)", "layers": [{"material": "BiGaO₃", "is_an_ordered_model_of_an_alloy": false, "strains_along_the_cell_vectors_in_the_plane_percent": [0.0, 0.0], "principal_strains_in_the_plane_percent": [0.0, 0.0], "strain_along_the_growth_percent": -0.16, "mean_bonds_A": {"Ga–O": 1.998}, "mean_B_O_B_angles_degrees": {"in the plane": 152.0, "across the plane": 151.9}, "electronic_permittivity_r2scan": 6.21, "share_of_exact_exchange": 0.161, "orbitals_of_the_edges_r2scan": {"valence": {"O 2p": 0.822, "Bi 6s": 0.164}, "conduction": {"O 2s": 0.124, "O 2p": 0.191, "Bi 6p": 0.683}}, "gap_eV": {"r²SCAN": 3.28, "HSE06": 3.892, "dielectric-dependent hybrid": 3.966, "that hybrid with spin–orbit coupling": 3.294}, "structure_before_relaxing_A": {"symbols": ["O", "O", "O", "O", "O", "O", "O", "O", "O", "O", "O", "O", "Ga", "Ga", "Ga", "Ga", "Bi", "Bi", "Bi", "Bi"], "cell": [[5.485, 0.0, 0.0], [0.0, 5.485, 0.0], [0.0, 0.0, 7.757]], "positions": [[1.234125, 1.508375, -0.193924], [3.976625, 1.234125, 0.193924], [1.508375, 4.250875, -0.193924], [4.250875, 3.976625, 0.193924], [0.274251, 0.0, 1.93925], [2.468249, 2.7425, 1.93925], [1.234125, 1.508375, 4.072424], [3.976625, 1.234125, 3.684576], [1.508375, 4.250875, 4.072424], [4.250875, 3.976625, 3.684576], [-0.274251, 0.0, 5.81775], [3.016751, 2.7425, 5.81775], [0.0, 0.0, 0.0], [2.7425, 2.7425, 0.0], [0.0, 0.0, 3.8785], [2.7425, 2.7425, 3.8785], [2.7425, 0.0, 1.93925], [0.0, 2.7425, 1.93925], [2.7425, 0.0, 5.81775], [0.0, 2.7425, 5.81775]]}, "structure_after_relaxing_A": {"symbols": ["O", "O", "O", "O", "O", "O", "O", "O", "O", "O", "O", "O", "Ga", "Ga", "Ga", "Ga", "Bi", "Bi", "Bi", "Bi"], "cell": [[5.485, 0.0, 0.0], [0.0, 5.485, 0.0], [0.0, 0.0, 7.744356]], "positions": [[1.114588, 1.609812, 7.412013], [3.857088, 1.132688, 0.332342], [1.627912, 4.352312, 7.412013], [4.370412, 3.875188, 0.332342], [0.471146, 0.115217, 1.936089], [2.271354, 2.857717, 1.936089], [1.114588, 1.609812, 4.20452], [3.857088, 1.132688, 3.539835], [1.627912, 4.352312, 4.20452], [4.370412, 3.875188, 3.539835], [5.013854, -0.115217, 5.808267], [3.213646, 2.627283, 5.808267], [0.0, -0.0, -0.0], [2.7425, 2.7425, -0.0], [-0.0, -0.0, 3.872178], [2.7425, 2.7425, 3.872178], [2.778599, -0.223536, 1.936089], [-0.036099, 2.518964, 1.936089], [2.706401, 0.223536, 5.808267], [0.036099, 2.966036, 5.808267]]}}, {"material": "KTaO₃", "is_an_ordered_model_of_an_alloy": false, "strains_along_the_cell_vectors_in_the_plane_percent": [-2.8, -2.8], "principal_strains_in_the_plane_percent": [-2.8, -2.8], "strain_along_the_growth_percent": 1.08, "mean_bonds_A": {"Ta–O": 1.965}, "mean_B_O_B_angles_degrees": {"in the plane": 180.0, "across the plane": 180.0}, "electronic_permittivity_r2scan": 4.85, "share_of_exact_exchange": 0.206, "orbitals_of_the_edges_r2scan": {"valence": {"O 2p": 0.999}, "conduction": {"Ta 5d": 1.0}}, "gap_eV": {"r²SCAN": 2.695, "HSE06": 3.658, "dielectric-dependent hybrid": 4.016, "that hybrid with spin–orbit coupling": 3.871}, "structure_before_relaxing_A": {"symbols": ["O", "O", "O", "O", "O", "O", "O", "O", "O", "O", "O", "O", "Ta", "Ta", "Ta", "Ta", "K", "K", "K", "K"], "cell": [[5.485, 0.0, 0.0], [0.0, 5.485, 0.0], [0.0, 0.0, 8.117138]], "positions": [[1.234125, 1.508375, -0.202939], [3.976625, 1.234125, 0.202939], [1.508375, 4.250875, -0.202939], [4.250875, 3.976625, 0.202939], [0.274236, 0.0, 2.029285], [2.468264, 2.7425, 2.029285], [1.234125, 1.508375, 4.261508], [3.976625, 1.234125, 3.85563], [1.508375, 4.250875, 4.261508], [4.250875, 3.976625, 3.85563], [-0.274236, 0.0, 6.087854], [3.016736, 2.7425, 6.087854], [0.0, 0.0, 0.0], [2.7425, 2.7425, 0.0], [0.0, 0.0, 4.058569], [2.7425, 2.7425, 4.058569], [2.7425, 0.0, 2.029285], [0.0, 2.7425, 2.029285], [2.7425, 0.0, 6.087854], [0.0, 2.7425, 6.087854]]}, "structure_after_relaxing_A": {"symbols": ["O", "O", "O", "O", "O", "O", "O", "O", "O", "O", "O", "O", "Ta", "Ta", "Ta", "Ta", "K", "K", "K", "K"], "cell": [[5.485, 0.0, 0.0], [0.0, 5.485, 0.0], [0.0, 0.0, 8.066033]], "positions": [[1.370706, 1.371794, 8.06614], [4.113206, 1.370706, -0.000107], [1.371794, 4.114294, 8.06614], [4.114294, 4.113206, -0.000107], [-0.000131, -1.6e-05, 2.016508], [2.742631, 2.742484, 2.016508], [1.370706, 1.371794, 4.03291], [4.113206, 1.370706, 4.033123], [1.371794, 4.114294, 4.03291], [4.114294, 4.113206, 4.033123], [5.485131, 1.6e-05, 6.049525], [2.742369, 2.742516, 6.049525], [0.0, 0.0, 0.0], [2.7425, 2.7425, 0.0], [0.0, 0.0, 4.033016], [2.7425, 2.7425, 4.033016], [2.742501, -5e-06, 2.016508], [-1e-06, 2.742495, 2.016508], [2.742499, 5e-06, 6.049525], [1e-06, 2.742505, 6.049525]]}}], "superlattice": {"thicknesses_A": {"BiGaO₃": 21.3, "KTaO₃": 26.2}, "atoms_held": [1, 3, 6, 8, 11, 14, 17, 20, 23, 26, 29, 31, 34, 36, 39, 42, 45, 48, 51, 53, 56, 59, 63, 66, 70, 73, 76, 79, 82, 85, 89, 92, 95, 98, 102, 105, 108, 111, 115, 118], "structure_before_relaxing_A": {"symbols": ["O", "O", "O", "O", "O", "O", "O", "O", "O", "O", "O", "O", "O", "O", "O", "O", "O", "O", "O", "O", "O", "O", "O", "O", "O", "O", "O", "O", "O", "O", "O", "O", "O", "Ga", "Ga", "Ga", "Ga", "Ga", "Ga", "Ga", "Ga", "Ga", "Ga", "Ga", "Bi", "Bi", "Bi", "Bi", "Bi", "Bi", "Bi", "Bi", "Bi", "Bi", "Bi", "O", "O", "O", "O", "O", "O", "O", "O", "O", "O", "O", "O", "O", "O", "O", "O", "O", "O", "O", "O", "O", "O", "O", "O", "O", "O", "O", "O", "O", "O", "O", "O", "O", "O", "O", "O", "O", "O", "O", "Ta", "Ta", "Ta", "Ta", "Ta", "Ta", "Ta", "Ta", "Ta", "Ta", "Ta", "Ta", "Ta", "K", "K", "K", "K", "K", "K", "K", "K", "K", "K", "K", "K", "K"], "cell": [[5.485, 0.0, 0.0], [0.0, 5.485, 0.0], [0.0, 0.0, 47.511586]], "positions": [[1.114588, 1.609812, 47.179243], [1.114588, 1.609812, 7.412013], [1.114588, 1.609812, 15.156369], [3.857088, 1.132688, 8.076698], [3.857088, 1.132688, 15.821054], [1.627912, 4.352312, 47.179243], [1.627912, 4.352312, 7.412013], [1.627912, 4.352312, 15.156369], [4.370412, 3.875188, 8.076698], [4.370412, 3.875188, 15.821054], [0.471146, 0.115217, 1.936089], [0.471146, 0.115217, 9.680445], [0.471146, 0.115217, 17.424801], [2.271354, 2.857717, 1.936089], [2.271354, 2.857717, 9.680445], [2.271354, 2.857717, 17.424801], [1.114588, 1.609812, 4.20452], [1.114588, 1.609812, 11.948876], [1.114588, 1.609812, 19.693232], [3.857088, 1.132688, 3.539835], [3.857088, 1.132688, 11.284191], [3.857088, 1.132688, 19.028547], [1.627912, 4.352312, 4.20452], [1.627912, 4.352312, 11.948876], [1.627912, 4.352312, 19.693232], [4.370412, 3.875188, 3.539835], [4.370412, 3.875188, 11.284191], [4.370412, 3.875188, 19.028547], [5.013854, 5.369783, 5.808267], [5.013854, 5.369783, 13.552623], [3.213646, 2.627283, 5.808267], [3.213646, 2.627283, 13.552623], [3.213646, 2.627283, 21.296979], [0.0, 0.0, 0.0], [0.0, 0.0, 7.744356], [0.0, 0.0, 15.488712], [2.7425, 2.7425, 7.744356], [2.7425, 2.7425, 15.488712], [0.0, 0.0, 3.872178], [0.0, 0.0, 11.616534], [0.0, 0.0, 19.36089], [2.7425, 2.7425, 3.872178], [2.7425, 2.7425, 11.616534], [2.7425, 2.7425, 19.36089], [2.778599, 5.261464, 1.936089], [2.778599, 5.261464, 9.680445], [2.778599, 5.261464, 17.424801], [5.448901, 2.518964, 1.936089], [5.448901, 2.518964, 9.680445], [5.448901, 2.518964, 17.424801], [2.706401, 0.223536, 5.808267], [2.706401, 0.223536, 13.552623], [0.036099, 2.966036, 5.808267], [0.036099, 2.966036, 13.552623], [0.036099, 2.966036, 21.296979], [1.370706, 1.371794, 23.313594], [1.370706, 1.371794, 31.379627], [1.370706, 1.371794, 39.44566], [4.113206, 1.370706, 23.31338], [4.113206, 1.370706, 31.379413], [4.113206, 1.370706, 39.445446], [4.113206, 1.370706, 47.511479], [1.371794, 4.114294, 23.313594], [1.371794, 4.114294, 31.379627], [1.371794, 4.114294, 39.44566], [4.114294, 4.113206, 23.31338], [4.114294, 4.113206, 31.379413], [4.114294, 4.113206, 39.445446], [4.114294, 4.113206, 47.511479], [5.484869, 5.484984, 25.329995], [5.484869, 5.484984, 33.396028], [5.484869, 5.484984, 41.462061], [2.742631, 2.742484, 25.329995], [2.742631, 2.742484, 33.396028], [2.742631, 2.742484, 41.462061], [1.370706, 1.371794, 27.346397], [1.370706, 1.371794, 35.41243], [1.370706, 1.371794, 43.478463], [4.113206, 1.370706, 27.34661], [4.113206, 1.370706, 35.412643], [4.113206, 1.370706, 43.478676], [1.371794, 4.114294, 27.346397], [1.371794, 4.114294, 35.41243], [1.371794, 4.114294, 43.478463], [4.114294, 4.113206, 27.34661], [4.114294, 4.113206, 35.412643], [4.114294, 4.113206, 43.478676], [0.000131, 1.6e-05, 21.296979], [0.000131, 1.6e-05, 29.363012], [0.000131, 1.6e-05, 37.429045], [0.000131, 1.6e-05, 45.495078], [2.742369, 2.742516, 29.363012], [2.742369, 2.742516, 37.429045], [2.742369, 2.742516, 45.495078], [0.0, 0.0, 23.313487], [0.0, 0.0, 31.37952], [0.0, 0.0, 39.445553], [2.7425, 2.7425, 23.313487], [2.7425, 2.7425, 31.37952], [2.7425, 2.7425, 39.445553], [2.7425, 2.7425, 0.0], [0.0, 0.0, 27.346503], [0.0, 0.0, 35.412536], [0.0, 0.0, 43.478569], [2.7425, 2.7425, 27.346503], [2.7425, 2.7425, 35.412536], [2.7425, 2.7425, 43.478569], [2.742501, 5.484995, 25.329995], [2.742501, 5.484995, 33.396028], [2.742501, 5.484995, 41.462061], [5.484999, 2.742495, 25.329995], [5.484999, 2.742495, 33.396028], [5.484999, 2.742495, 41.462061], [2.742499, 5e-06, 21.296979], [2.742499, 5e-06, 29.363012], [2.742499, 5e-06, 37.429045], [2.742499, 5e-06, 45.495078], [1e-06, 2.742505, 29.363012], [1e-06, 2.742505, 37.429045], [1e-06, 2.742505, 45.495078]]}, "structure_after_relaxing_A": {"symbols": ["O", "O", "O", "O", "O", "O", "O", "O", "O", "O", "O", "O", "O", "O", "O", "O", "O", "O", "O", "O", "O", "O", "O", "O", "O", "O", "O", "O", "O", "O", "O", "O", "O", "Ga", "Ga", "Ga", "Ga", "Ga", "Ga", "Ga", "Ga", "Ga", "Ga", "Ga", "Bi", "Bi", "Bi", "Bi", "Bi", "Bi", "Bi", "Bi", "Bi", "Bi", "Bi", "O", "O", "O", "O", "O", "O", "O", "O", "O", "O", "O", "O", "O", "O", "O", "O", "O", "O", "O", "O", "O", "O", "O", "O", "O", "O", "O", "O", "O", "O", "O", "O", "O", "O", "O", "O", "O", "O", "O", "Ta", "Ta", "Ta", "Ta", "Ta", "Ta", "Ta", "Ta", "Ta", "Ta", "Ta", "Ta", "Ta", "K", "K", "K", "K", "K", "K", "K", "K", "K", "K", "K", "K", "K"], "cell": [[5.485, 0.0, 0.0], [0.0, 5.485, 0.0], [0.0, 0.0, 47.511586]], "positions": [[1.254832, 1.481438, 47.454294], [1.114588, 1.609812, 7.412013], [1.084776, 1.635568, 15.155354], [3.857088, 1.132688, 8.076698], [3.797678, 1.087344, 15.755333], [1.537997, 4.284887, 47.474551], [1.627912, 4.352312, 7.412013], [1.63312, 4.375306, 15.188262], [4.370412, 3.875188, 8.076698], [4.318022, 3.916661, 15.817576], [0.391405, 0.118449, 2.005802], [0.471146, 0.115217, 9.680445], [0.440372, 0.156549, 17.366299], [2.412482, 2.906876, 1.999282], [2.271354, 2.857717, 9.680445], [2.345508, 2.814157, 17.38464], [1.132261, 1.63687, 4.190189], [1.114588, 1.609812, 11.948876], [1.099457, 1.601762, 19.453721], [3.940752, 1.204398, 3.52369], [3.857088, 1.132688, 11.284191], [3.94149, 1.150757, 19.000629], [1.687329, 4.41291, 4.162522], [1.627912, 4.352312, 11.948876], [1.428227, 4.166794, 19.532714], [4.425893, 3.836868, 3.672518], [4.370412, 3.875188, 11.284191], [4.339645, 3.844851, 19.242778], [5.022971, 5.380121, 5.827055], [5.013854, 5.369783, 13.552623], [3.208506, 2.635599, 5.834979], [3.213646, 2.627283, 13.552623], [2.665819, 2.717002, 21.360197], [-0.012562, -0.044104, -0.086525], [0.0, 0.0, 7.744356], [-0.020253, -0.004192, 15.465621], [2.7425, 2.7425, 7.744356], [2.766954, 2.741048, 15.474757], [-0.033618, -0.009582, 3.903455], [0.0, 0.0, 11.616534], [-0.005037, 0.001059, 19.360704], [2.757827, 2.7454, 3.913776], [2.7425, 2.7425, 11.616534], [2.799876, 2.674569, 19.341536], [2.596881, 5.196872, 1.925485], [2.778599, 5.261464, 9.680445], [2.795046, 5.24571, 17.3237], [5.369989, 2.41568, 2.013302], [5.448901, 2.518964, 9.680445], [5.576154, 2.462321, 17.477635], [2.673062, 0.217882, 5.849862], [2.706401, 0.223536, 13.552623], [-0.015499, 2.969558, 5.781492], [0.036099, 2.966036, 13.552623], [0.290516, 3.000541, 20.999673], [1.473281, 1.248551, 23.359264], [1.370706, 1.371794, 31.379627], [1.370598, 1.376265, 39.434471], [4.207417, 1.471079, 23.341668], [4.113206, 1.370706, 31.379413], [4.106116, 1.373149, 39.447766], [4.033818, 1.289344, 47.792886], [1.210924, 3.957409, 23.300537], [1.371794, 4.114294, 31.379627], [1.373816, 4.11177, 39.43461], [3.978061, 4.228489, 23.387546], [4.114294, 4.113206, 31.379413], [4.10919, 4.1086, 39.447527], [4.228278, 3.999765, 47.757844], [5.48823, 5.47445, 25.359926], [5.484869, 5.484984, 33.396028], [5.49874, 5.484377, 41.447009], [2.721778, 2.74072, 25.359324], [2.742631, 2.742484, 33.396028], [2.716569, 2.741886, 41.447126], [1.354296, 1.382436, 27.374283], [1.370706, 1.371794, 35.41243], [1.379745, 1.365215, 43.501167], [4.096993, 1.357288, 27.360437], [4.113206, 1.370706, 35.412643], [4.11708, 1.387191, 43.437483], [1.380031, 4.124297, 27.372336], [1.371794, 4.114294, 35.41243], [1.360649, 4.099872, 43.505001], [4.121794, 4.098921, 27.368405], [4.114294, 4.113206, 35.412643], [4.093775, 4.121317, 43.43429], [-0.060292, -0.089552, 21.367552], [-0.004464, -0.00078, 29.374086], [0.000131, 1.6e-05, 37.429045], [-0.087713, -0.005342, 45.470506], [2.741949, 2.740496, 29.374484], [2.742369, 2.742516, 37.429045], [2.824352, 2.733246, 45.491379], [0.012026, 0.026205, 23.342921], [0.0, 0.0, 31.37952], [-0.00087, 8e-06, 39.487449], [2.773429, 2.75807, 23.354363], [2.7425, 2.7425, 31.37952], [2.738985, 2.742508, 39.390288], [2.701667, 2.711651, -0.129208], [-0.002515, -0.001348, 27.364297], [0.0, 0.0, 35.412536], [-0.011588, 0.000711, 43.560599], [2.738631, 2.741831, 27.370155], [2.7425, 2.7425, 35.412536], [2.739943, 2.742865, 43.371162], [2.741134, 5.489362, 25.377499], [2.742501, 5.484995, 33.396028], [2.738923, 5.48543, 41.450629], [5.484781, 2.744593, 25.368758], [5.484999, 2.742495, 33.396028], [5.479676, 2.742936, 41.4512], [2.789047, 0.042327, 21.252374], [2.740683, -0.000696, 29.376171], [2.742499, 5e-06, 37.429045], [2.729216, 0.004056, 45.483811], [-0.002032, 2.74169, 29.37614], [1e-06, 2.742505, 37.429045], [-0.00217, 2.752867, 45.500005]]}}, "run_times": ["r²SCAN relaxation of a strained layer in the DFT code, 4 runs (20 atoms): 33 to 55 s each on 16 vCPUs (AMD EPYC, Intel Xeon).", "r²SCAN bands and permittivity of a strained layer in the DFT code, 2 runs (20 atoms): 85 to 90 s each on 16 vCPUs (Intel Xeon).", "r²SCAN, HSE06, dielectric-dependent hybrid and spin–orbit levels of a strained layer in the DFT code, 2 runs (20 atoms): 94 to 140 s each on 16 vCPUs (AMD EPYC, Intel Xeon).", "r²SCAN relaxation of the superlattice (120 atoms): 249 s on 16 vCPUs (AMD EPYC)."]}